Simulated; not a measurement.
{"material": "VP on Si(001)", "family": "metallic compounds on silicon and germanium", "design": {"semiconductor": "Si", "face": "(001)", "contact": "VP"}, "name": "VP on Si(001)", "semiconductor": "Si", "semiconductor_face": "(001)", "contact": "VP", "contact_structure": "relaxed from COD 1539250", "contact_space_group": "P6_3/mmc", "spin": "none, so any magnetic order is left out", "terminating_element": null, "segregated_element": null, "method": "Periodic cells of alternating semiconductor and contact, each with two interfaces and its own orientation of the contact, which takes the strain. The learned potential PET-MAD chose each cell's endings and arrangement. Our DFT code then relaxed all but the semiconductor's middle in r²SCAN (PAW, 480 eV). A barrier joins r²SCAN's Fermi level to the bulk's HSE06 band edges through the electrostatic potential in that middle, with spin–orbit coupling in the valence edge. It and the interface energy are means of the cell's two interfaces. The interface energy is against the bulk semiconductor and the strained contact, whose strain energy is the learned potential's, at the chemical potentials given, which are in the middle of any range that is left free, and against the pure element for any added atoms. That with no reservoir has each cell at the potentials that favour it least, of those that the two crystals allow. A relaxation has settled once its forces are under 0.12 eV/Å and the next step promises under 0.03 eV, or once they are under 0.35 eV/Å and two steps have gained under 0.03 eV.", "check_against_measurements": {"summary": "This method failed its comparison with measurements on such contacts. Against published barriers of 12 compound contacts on Si and Ge, half of them sputtered nitrides and most with one reading, it was 0.30 eV off (root mean square). The difference between two contacts was 0.36 eV off, which is worse than the 0.26 eV of predicting none, and had the right sign in only 7 of 18 pairs that differ by 0.2 eV or more. Three of the nitrides, including the worst miss, had an amorphous layer at the interface, which the calculation lacks, but it fails without them too. SiGe and interface energies are unchecked. So these values are this method's, and aren't known to be a real contact's.", "properties": {}}, "notes": ["every interface is clean and at 0 K; the search lets the outer 3 to 4 Å of each crystal mix, which for a reactive metal can take up most or all of the contact, as that may be only 11 Å thick", "the search is short and can miss the lowest arrangement, and the barriers have no image lowering or band bending", "the k-mesh is shifted to leave out the zone's centre, so states at a band's very edge aren't sampled; a negative barrier means that the Fermi level lies in the band, and its size is rough", "VASP supplied the band edges' small steps from the k-mesh to the true extrema, and the spin–orbit shift"], "electron_barrier_eV": 0.44, "hole_barrier_eV": 0.68, "hse06_band_gap_eV": 1.12, "interface_energy_J_per_m2": 1.9, "interface_energy_with_no_reservoir_J_per_m2": 2.44, "values_are": "means over the cells", "cells_without_a_result": 0, "barrier_standard_error_eV": 0.08, "barrier_standard_error_is": "from the 0.14 eV by which such a contact's cells usually scatter", "chemical_potentials_against_the_elements_eV": {"Si": 0.0, "V": -0.89, "P": -0.89}, "cells": [{"contact_face": "(10-10)", "contact_strains_percent": [-1.8, -3.4], "area_angstrom2": 74.0, "formula": "P39Si76V41", "electron_barrier_eV": 0.43, "hole_barrier_eV": 0.69, "interface_energy_J_per_m2": 1.75, "rough_electron_barriers_at_the_semiconductors_upper_and_lower_faces_from_the_field_in_its_middle_eV": [0.58, 0.28], "k_mesh": [4, 4, 1], "largest_force_eV_per_angstrom": 0.119, "relaxation_settled": true, "thickest_mixed_layer_angstrom": 0.6, "contact_atoms": 80, "contact_atoms_over_3.6_angstrom_from_the_semiconductors": 46, "structure_from_the_learned_potential": {"lattice_angstrom": [[3.846, 7.693, 0.0], [-7.693, 3.846, 0.0], [0.157, -2.711, 34.384]], "species": ["P", "P", "P", "P", "P", "P", "P", "P", "V", "V", "V", "V", "V", "V", "V", "V", "P", "P", "P", "P", "V", "Si", "Si", "Si", "Si", "Si", "Si", "Si", "Si", "Si", "Si", "Si", "Si", "Si", "Si", "Si", "Si", "Si", "Si", "Si", "Si", "Si", "Si", "Si", "Si", "Si", "Si", "Si", "Si", "Si", "Si", "Si", "Si", "Si", "Si", "Si", "Si", "Si", "Si", "Si", "Si", "Si", "Si", "Si", "Si", "Si", "Si", "Si", "Si", "Si", "Si", "Si", "Si", "Si", "Si", "Si", "Si", "Si", "Si", "Si", "Si", "Si", "Si", "Si", "Si", "Si", "Si", "Si", "Si", "Si", "Si", "Si", "Si", "P", "Si", "Si", "Si", "Si", "P", "P", "V", "V", "V", "V", "V", "V", "V", "V", "P", "P", "P", "P", "P", "P", "P", "P", "V", "V", "V", "V", "V", "V", "V", "V", "P", "P", "P", "P", "P", "P", "P", "P", "V", "V", "V", "V", "V", "V", "V", "V", "P", "P", "P", "P", "P", "P", "P", "P", "V", "V", "V", "V", "V", "V", "V", "V"], "cartesian_positions_angstrom": [[1.443, 4.358, -13.831], [-1.466, 3.452, -13.816], [-3.385, 9.181, -13.809], [-4.333, 2.456, -13.779], [1.956, 7.758, -12.97], [-3.88, 5.806, -12.922], [-6.634, 4.897, -12.917], [-1.101, 6.754, -12.907], [0.918, 5.846, -12.212], [-0.92, 2.007, -12.132], [-0.047, 8.633, -12.097], [-3.76, 10.655, -12.048], [-3.032, 7.786, -11.989], [-1.983, 4.791, -11.923], [-4.76, 3.85, -11.904], [-5.764, 6.864, -11.887], [0.031, 3.988, -10.956], [-2.796, 2.645, -10.879], [-1.879, 9.564, -10.858], [-4.897, 8.993, -10.833], [1.936, 7.785, -10.509], [-7.168, 4.83, -10.473], [-3.81, 5.855, -10.417], [-0.058, 6.137, -9.993], [-5.64, 5.696, -8.933], [-2.038, 5.815, -8.842], [1.882, 5.629, -8.781], [-2.822, 1.98, -8.716], [-1.377, 9.601, -8.641], [1.981, 7.689, -7.626], [-1.986, 3.849, -7.5], [-5.702, 3.857, -7.458], [-5.793, 7.58, -7.46], [-1.944, 7.688, -7.436], [0.043, 7.66, -6.159], [-3.833, 3.873, -6.067], [-3.867, 7.69, -6.104], [-7.681, 3.875, -6.172], [-0.042, 3.825, -6.141], [0.0, 9.616, -4.76], [-3.846, 5.77, -4.76], [-3.846, 9.616, -4.76], [0.0, 1.923, -4.76], [0.0, 5.77, -4.76], [1.923, 5.77, -3.4], [-1.923, 1.923, -3.4], [-1.923, 5.77, -3.4], [-1.923, 9.616, -3.4], [-5.77, 5.77, -3.4], [1.923, 7.693, -2.04], [-1.923, 3.846, -2.04], [-1.923, 7.693, -2.04], [-5.77, 3.846, -2.04], [-5.77, 7.693, -2.04], [-3.846, 7.693, -0.68], [-7.693, 3.846, -0.68], [0.0, 3.846, -0.68], [0.0, 7.693, -0.68], [-3.846, 3.846, -0.68], [-3.846, 9.616, 0.68], [0.0, 1.923, 0.68], [0.0, 5.77, 0.68], [0.0, 9.616, 0.68], [-3.846, 5.77, 0.68], [-1.923, 5.77, 2.04], [-1.923, 9.616, 2.04], [-5.77, 5.77, 2.04], [1.923, 5.77, 2.04], [-1.923, 1.923, 2.04], [-1.923, 7.693, 3.4], [-5.77, 3.846, 3.4], [-5.77, 7.693, 3.4], [1.923, 7.693, 3.4], [-1.923, 3.846, 3.4], [0.0, 3.846, 4.76], [0.0, 7.693, 4.76], [-3.846, 3.846, 4.76], [-3.846, 7.693, 4.76], [-3.846, 11.539, 4.76], [-0.004, 5.762, 6.195], [-0.012, 9.6, 6.133], [-3.851, 5.776, 6.038], [-3.9, 9.599, 6.135], [0.065, 1.954, 6.138], [-1.882, 1.904, 7.429], [-2.032, 5.851, 7.445], [-1.994, 9.536, 7.475], [-5.644, 5.803, 7.488], [1.937, 5.714, 7.599], [-2.14, 3.871, 8.674], [-5.65, 3.832, 8.72], [2.023, 7.721, 8.849], [-2.219, 7.7, 8.959], [-0.082, 7.415, 9.586], [-4.956, 6.315, 9.723], [0.169, 1.149, 9.886], [2.026, 5.043, 9.921], [-2.81, 9.848, 10.231], [-3.703, 3.095, 10.202], [-0.765, 4.135, 10.365], [-3.693, 7.87, 11.16], [-5.6, 4.112, 11.222], [-2.77, 4.986, 11.331], [2.983, 6.978, 11.302], [-0.811, 8.87, 11.318], [-1.754, 2.192, 11.4], [1.052, 3.088, 11.356], [0.149, 5.986, 11.421], [-1.815, 6.936, 12.186], [1.119, 7.948, 12.228], [-4.657, 6.009, 12.243], [0.135, 1.169, 12.288], [-4.179, 9.334, 13.013], [-5.156, 2.645, 13.067], [-2.266, 3.609, 13.123], [0.639, 4.538, 13.14], [-2.264, 8.401, 14.03], [-5.137, 7.43, 14.052], [-3.233, 1.676, 14.048], [-0.346, 2.626, 14.072], [-1.297, 5.526, 14.055], [-4.192, 4.556, 14.057], [1.6, 6.472, 14.037], [-7.081, 3.567, 14.054], [-0.334, 7.444, 14.999], [-3.217, 6.48, 15.008], [-1.308, 0.7, 15.013], [-6.11, 5.504, 15.009], [-2.743, 9.831, 15.874], [2.069, 5.034, 15.876], [-3.704, 3.114, 15.88], [-0.816, 4.079, 15.886], [-3.706, 7.914, 16.838], [1.107, 3.109, 16.839], [-0.82, 8.88, 16.834], [-1.778, 2.152, 16.835], [-2.74, 5.035, 16.839], [-5.632, 4.064, 16.837], [0.146, 6.002, 16.837], [3.031, 6.956, 16.837], [-1.778, 6.959, 17.8], [-4.664, 5.988, 17.793], [1.106, 7.924, 17.795], [0.142, 1.187, 17.799], [-4.172, 9.361, 18.668], [0.621, 4.562, 18.661], [-5.148, 2.627, 18.67], [-2.264, 3.59, 18.668], [-5.143, 7.438, 19.603], [-0.342, 2.641, 19.62], [-2.248, 8.396, 19.635], [-3.235, 1.668, 19.637], [-4.177, 4.544, 19.634], [-7.068, 3.59, 19.629], [-1.306, 5.511, 19.623], [1.594, 6.482, 19.618]]}, "structure_relaxed_in_r2scan": {"lattice_angstrom": [[3.846, 7.693, 0.0], [-7.693, 3.846, 0.0], [0.173, -2.706, 34.425]], "species": ["P", "P", "P", "P", "P", "P", "P", "P", "V", "V", "V", "V", "V", "V", "V", "V", "P", "P", "P", "P", "V", "Si", "Si", "Si", "Si", "Si", "Si", "Si", "Si", "Si", "Si", "Si", "Si", "Si", "Si", "Si", "Si", "Si", "Si", "Si", "Si", "Si", "Si", "Si", "Si", "Si", "Si", "Si", "Si", "Si", "Si", "Si", "Si", "Si", "Si", "Si", "Si", "Si", "Si", "Si", "Si", "Si", "Si", "Si", "Si", "Si", "Si", "Si", "Si", "Si", "Si", "Si", "Si", "Si", "Si", "Si", "Si", "Si", "Si", "Si", "Si", "Si", "Si", "Si", "Si", "Si", "Si", "Si", "Si", "Si", "Si", "Si", "Si", "P", "Si", "Si", "Si", "Si", "P", "P", "V", "V", "V", "V", "V", "V", "V", "V", "P", "P", "P", "P", "P", "P", "P", "P", "V", "V", "V", "V", "V", "V", "V", "V", "P", "P", "P", "P", "P", "P", "P", "P", "V", "V", "V", "V", "V", "V", "V", "V", "P", "P", "P", "P", "P", "P", "P", "P", "V", "V", "V", "V", "V", "V", "V", "V"], "cartesian_positions_angstrom": [[1.429, 4.351, -13.826], [-1.488, 3.438, -13.814], [-3.395, 9.172, -13.811], [-4.346, 2.448, -13.776], [1.936, 7.752, -13.002], [-3.885, 5.805, -12.922], [-6.662, 4.89, -12.941], [-1.1, 6.757, -12.959], [0.89, 5.85, -12.214], [-0.937, 1.973, -12.137], [-0.069, 8.615, -12.091], [-3.786, 10.659, -12.051], [-3.014, 7.769, -11.994], [-1.971, 4.81, -11.898], [-4.792, 3.865, -11.899], [-5.785, 6.837, -11.842], [0.007, 3.981, -10.949], [-2.807, 2.625, -10.9], [-1.893, 9.555, -10.844], [-4.923, 8.997, -10.852], [1.96, 7.77, -10.502], [-7.139, 4.826, -10.48], [-3.812, 5.841, -10.445], [-0.046, 6.11, -9.951], [-5.634, 5.701, -8.93], [-2.053, 5.823, -8.844], [1.871, 5.627, -8.758], [-2.819, 1.996, -8.727], [-1.372, 9.605, -8.635], [1.985, 7.71, -7.62], [-1.981, 3.857, -7.505], [-5.699, 3.864, -7.454], [-5.786, 7.57, -7.44], [-1.95, 7.688, -7.436], [0.037, 7.659, -6.156], [-3.828, 3.87, -6.065], [-3.864, 7.692, -6.093], [-7.676, 3.879, -6.168], [-0.043, 3.827, -6.134], [0.0, 9.616, -4.76], [-3.846, 5.77, -4.76], [-3.846, 9.616, -4.76], [0.0, 1.923, -4.76], [0.0, 5.77, -4.76], [1.923, 5.77, -3.4], [-1.923, 1.923, -3.4], [-1.923, 5.77, -3.4], [-1.923, 9.616, -3.4], [-5.77, 5.77, -3.4], [1.923, 7.693, -2.04], [-1.923, 3.846, -2.04], [-1.923, 7.693, -2.04], [-5.77, 3.846, -2.04], [-5.77, 7.693, -2.04], [-3.846, 7.693, -0.68], [-7.693, 3.846, -0.68], [0.0, 3.846, -0.68], [0.0, 7.693, -0.68], [-3.846, 3.846, -0.68], [-3.846, 9.616, 0.68], [0.0, 1.923, 0.68], [0.0, 5.77, 0.68], [0.0, 9.616, 0.68], [-3.846, 5.77, 0.68], [-1.923, 5.77, 2.04], [-1.923, 9.616, 2.04], [-5.77, 5.77, 2.04], [1.923, 5.77, 2.04], [-1.923, 1.923, 2.04], [-1.923, 7.693, 3.4], [-5.77, 3.846, 3.4], [-5.77, 7.693, 3.4], [1.923, 7.693, 3.4], [-1.923, 3.846, 3.4], [0.0, 3.846, 4.76], [0.0, 7.693, 4.76], [-3.846, 3.846, 4.76], [-3.846, 7.693, 4.76], [-3.846, 11.539, 4.76], [0.003, 5.762, 6.188], [-0.003, 9.6, 6.127], [-3.89, 5.783, 6.044], [-3.886, 9.601, 6.136], [0.065, 1.948, 6.122], [-1.872, 1.904, 7.426], [-2.042, 5.868, 7.413], [-1.973, 9.539, 7.475], [-5.689, 5.862, 7.509], [1.942, 5.699, 7.583], [-2.139, 3.894, 8.645], [-5.599, 3.853, 8.719], [2.045, 7.71, 8.847], [-2.237, 7.706, 8.941], [-0.062, 7.395, 9.552], [-4.834, 6.187, 9.781], [0.209, 1.171, 9.885], [2.075, 5.052, 9.918], [-2.863, 9.866, 10.183], [-3.721, 3.098, 10.136], [-0.784, 4.118, 10.359], [-3.677, 7.869, 11.158], [-5.599, 4.096, 11.211], [-2.766, 4.982, 11.324], [2.951, 7.009, 11.29], [-0.81, 8.858, 11.273], [-1.766, 2.184, 11.409], [1.072, 3.103, 11.351], [0.15, 5.97, 11.401], [-1.792, 6.925, 12.184], [1.096, 7.943, 12.251], [-4.656, 6.008, 12.254], [0.14, 1.183, 12.277], [-4.183, 9.346, 13.005], [-5.145, 2.637, 13.058], [-2.259, 3.603, 13.128], [0.641, 4.535, 13.137], [-2.266, 8.404, 14.027], [-5.129, 7.433, 14.058], [-3.237, 1.671, 14.06], [-0.337, 2.622, 14.07], [-1.286, 5.528, 14.062], [-4.18, 4.554, 14.056], [1.596, 6.467, 14.051], [-7.076, 3.576, 14.037], [-0.339, 7.45, 15.018], [-3.212, 6.483, 15.01], [-1.301, 0.696, 15.017], [-6.106, 5.498, 15.015], [-2.742, 9.832, 15.879], [2.062, 5.029, 15.889], [-3.701, 3.117, 15.894], [-0.81, 4.074, 15.893], [-3.71, 7.912, 16.845], [1.106, 3.104, 16.858], [-0.822, 8.884, 16.854], [-1.774, 2.15, 16.846], [-2.733, 5.035, 16.844], [-5.63, 4.061, 16.854], [0.15, 6.002, 16.854], [3.027, 6.951, 16.848], [-1.783, 6.965, 17.814], [-4.659, 5.979, 17.807], [1.105, 7.929, 17.814], [0.143, 1.179, 17.812], [-4.178, 9.354, 18.682], [0.628, 4.558, 18.677], [-5.151, 2.628, 18.693], [-2.259, 3.588, 18.682], [-5.138, 7.428, 19.63], [-0.338, 2.633, 19.635], [-2.244, 8.402, 19.67], [-3.244, 1.672, 19.684], [-4.171, 4.537, 19.678], [-7.07, 3.587, 19.658], [-1.3, 5.509, 19.632], [1.591, 6.487, 19.633]]}}, {"contact_face": "(0001)", "contact_strains_percent": [3.7, -0.2], "area_angstrom2": 44.4, "formula": "P30Si57V27", "electron_barrier_eV": 0.46, "hole_barrier_eV": 0.66, "interface_energy_J_per_m2": 1.9, "k_mesh": [6, 4, 1], "largest_force_eV_per_angstrom": 0.066, "relaxation_settled": true, "thickest_mixed_layer_angstrom": 0.0, "contact_atoms": 57, "contact_atoms_over_3.6_angstrom_from_the_semiconductors": 43, "structure_from_the_learned_potential": {"lattice_angstrom": [[3.846, 3.846, 0.0], [-7.693, 3.846, 0.0], [-0.54, -1.324, 43.756]], "species": ["P", "P", "P", "P", "P", "V", "V", "V", "V", "V", "P", "P", "P", "P", "P", "V", "Si", "Si", "Si", "Si", "Si", "Si", "Si", "Si", "Si", "Si", "Si", "Si", "Si", "Si", "Si", "Si", "Si", "Si", "Si", "Si", "Si", "Si", "Si", "Si", "Si", "Si", "Si", "Si", "Si", "Si", "Si", "Si", "Si", "Si", "Si", "Si", "Si", "Si", "Si", "Si", "Si", "Si", "Si", "Si", "Si", "Si", "Si", "Si", "Si", "Si", "Si", "Si", "Si", "Si", "Si", "Si", "Si", "V", "P", "P", "P", "P", "P", "V", "V", "V", "V", "V", "P", "P", "P", "P", "P", "V", "V", "V", "V", "V", "P", "P", "P", "P", "P", "V", "V", "V", "V", "V", "P", "P", "P", "P", "P", "V", "V", "V", "V", "V"], "cartesian_positions_angstrom": [[-2.483, 6.568, -18.056], [-3.231, 3.494, -18.027], [-0.162, 4.276, -18.01], [-5.557, 5.817, -18.006], [-0.926, 1.195, -18.002], [-1.948, 4.833, -16.511], [-5.038, 3.969, -16.509], [-4.209, 7.103, -16.472], [-2.702, 1.71, -16.43], [0.308, 2.512, -16.403], [-3.86, 5.212, -15.071], [-6.809, 4.652, -15.043], [-4.359, 2.189, -15.004], [1.72, 3.756, -14.99], [-1.493, 3.081, -14.942], [-2.425, 6.535, -14.098], [-1.895, 4.252, -13.0], [1.897, 3.26, -12.794], [-5.714, 4.69, -12.75], [-3.778, 3.881, -11.614], [-3.818, 7.658, -11.606], [-0.045, 3.842, -11.587], [-3.843, 1.94, -10.253], [-0.061, 1.913, -10.226], [-3.775, 5.765, -10.188], [-5.773, 5.765, -8.892], [-1.954, 1.926, -8.842], [-1.876, 5.782, -8.826], [1.912, 3.836, -7.502], [-5.763, 3.865, -7.488], [-1.913, 3.849, -7.478], [-3.843, 3.853, -6.121], [3.842, 3.847, -6.134], [0.006, 3.841, -6.118], [-3.846, 5.77, -4.76], [0.0, 1.923, -4.76], [0.0, 5.77, -4.76], [-1.923, 1.923, -3.4], [-1.923, 5.77, -3.4], [1.923, 1.923, -3.4], [-1.923, 3.846, -2.04], [-5.77, 3.846, -2.04], [1.923, 3.846, -2.04], [3.846, 3.846, -0.68], [0.0, 3.846, -0.68], [-3.846, 3.846, -0.68], [0.0, 1.923, 0.68], [0.0, 5.77, 0.68], [-3.846, 5.77, 0.68], [-1.923, 5.77, 2.04], [1.923, 1.923, 2.04], [-1.923, 1.923, 2.04], [-5.77, 3.846, 3.4], [1.923, 3.846, 3.4], [-1.923, 3.846, 3.4], [0.0, 3.846, 4.76], [-3.846, 3.846, 4.76], [0.0, 0.0, 4.76], [0.013, 5.78, 6.132], [-3.846, 5.763, 6.118], [-0.018, 1.918, 6.126], [-5.78, 5.725, 7.463], [-1.92, 5.798, 7.476], [-1.921, 1.923, 7.527], [1.932, 3.773, 8.828], [-1.911, 3.906, 8.858], [-5.783, 3.842, 8.886], [-3.84, 3.884, 10.216], [0.035, 3.815, 10.24], [-3.874, 7.623, 10.252], [-0.847, 1.865, 11.381], [-3.262, 1.945, 11.427], [-4.246, 5.732, 11.63], [1.158, 2.408, 12.722], [-3.079, 5.325, 13.571], [-3.754, 2.114, 13.622], [-6.031, 4.348, 13.634], [-0.801, 2.948, 13.675], [2.479, 3.848, 13.694], [-2.511, 3.529, 15.031], [-1.708, 6.537, 15.06], [0.593, 4.195, 15.101], [-0.12, 1.175, 15.136], [-4.832, 5.783, 15.137], [-1.193, 4.759, 16.631], [-1.969, 1.697, 16.634], [-4.275, 3.995, 16.638], [-3.493, 7.062, 16.656], [1.126, 2.468, 16.685], [-4.787, 5.77, 18.16], [-1.707, 6.536, 18.148], [0.578, 4.255, 18.152], [-0.184, 1.165, 18.155], [-2.494, 3.476, 18.143], [-3.009, 5.252, 19.68], [-3.78, 2.18, 19.68], [2.371, 3.715, 19.672], [-6.089, 4.479, 19.674], [-0.709, 2.948, 19.673], [-4.795, 5.779, 21.191], [-1.717, 6.547, 21.195], [0.59, 4.24, 21.19], [-0.18, 1.164, 21.187], [-2.485, 3.471, 21.196], [-4.269, 3.999, 22.711], [-1.186, 4.766, 22.712], [1.113, 2.455, 22.704], [-3.502, 7.078, 22.709], [-1.959, 1.684, 22.706], [-4.811, 5.791, 24.234], [-1.722, 6.553, 24.231], [0.603, 4.229, 24.239], [-0.185, 1.169, 24.243], [-2.478, 3.462, 24.227]]}, "structure_relaxed_in_r2scan": {"lattice_angstrom": [[3.846, 3.846, 0.0], [-7.693, 3.846, 0.0], [-0.544, -1.327, 43.801]], "species": ["P", "P", "P", "P", "P", "V", "V", "V", "V", "V", "P", "P", "P", "P", "P", "V", "Si", "Si", "Si", "Si", "Si", "Si", "Si", "Si", "Si", "Si", "Si", "Si", "Si", "Si", "Si", "Si", "Si", "Si", "Si", "Si", "Si", "Si", "Si", "Si", "Si", "Si", "Si", "Si", "Si", "Si", "Si", "Si", "Si", "Si", "Si", "Si", "Si", "Si", "Si", "Si", "Si", "Si", "Si", "Si", "Si", "Si", "Si", "Si", "Si", "Si", "Si", "Si", "Si", "Si", "Si", "Si", "Si", "V", "P", "P", "P", "P", "P", "V", "V", "V", "V", "V", "P", "P", "P", "P", "P", "V", "V", "V", "V", "V", "P", "P", "P", "P", "P", "V", "V", "V", "V", "V", "P", "P", "P", "P", "P", "V", "V", "V", "V", "V"], "cartesian_positions_angstrom": [[-2.476, 6.565, -18.071], [-3.226, 3.497, -18.04], [-0.158, 4.27, -18.026], [-5.547, 5.818, -18.018], [-0.932, 1.195, -18.015], [-1.927, 4.812, -16.51], [-5.036, 3.976, -16.511], [-4.223, 7.109, -16.458], [-2.7, 1.717, -16.431], [0.322, 2.51, -16.409], [-3.832, 5.221, -15.081], [-6.795, 4.642, -15.064], [-4.367, 2.192, -15.007], [1.697, 3.764, -14.985], [-1.483, 3.07, -14.946], [-2.407, 6.528, -14.045], [-1.888, 4.241, -12.993], [1.871, 3.271, -12.778], [-5.753, 4.704, -12.709], [-3.788, 3.878, -11.62], [-3.841, 7.66, -11.579], [-0.062, 3.835, -11.561], [-3.851, 1.942, -10.241], [-0.068, 1.915, -10.201], [-3.774, 5.759, -10.18], [-5.773, 5.762, -8.89], [-1.959, 1.93, -8.827], [-1.883, 5.78, -8.815], [1.909, 3.832, -7.499], [-5.76, 3.866, -7.48], [-1.917, 3.851, -7.47], [-3.843, 3.854, -6.115], [3.841, 3.847, -6.133], [0.004, 3.84, -6.116], [-3.846, 5.77, -4.76], [0.0, 1.923, -4.76], [0.0, 5.77, -4.76], [-1.923, 1.923, -3.4], [-1.923, 5.77, -3.4], [1.923, 1.923, -3.4], [-1.923, 3.846, -2.04], [-5.77, 3.846, -2.04], [1.923, 3.846, -2.04], [3.846, 3.846, -0.68], [0.0, 3.846, -0.68], [-3.846, 3.846, -0.68], [0.0, 1.923, 0.68], [0.0, 5.77, 0.68], [-3.846, 5.77, 0.68], [-1.923, 5.77, 2.04], [1.923, 1.923, 2.04], [-1.923, 1.923, 2.04], [-5.77, 3.846, 3.4], [1.923, 3.846, 3.4], [-1.923, 3.846, 3.4], [0.0, 3.846, 4.76], [-3.846, 3.846, 4.76], [0.0, 0.0, 4.76], [0.014, 5.779, 6.13], [-3.849, 5.766, 6.109], [-0.015, 1.918, 6.119], [-5.777, 5.732, 7.452], [-1.927, 5.804, 7.462], [-1.915, 1.923, 7.521], [1.939, 3.775, 8.817], [-1.912, 3.91, 8.829], [-5.787, 3.851, 8.872], [-3.833, 3.906, 10.186], [0.034, 3.837, 10.211], [-3.87, 7.635, 10.259], [-0.871, 1.907, 11.342], [-3.28, 1.974, 11.4], [-4.234, 5.73, 11.619], [1.17, 2.39, 12.654], [-3.063, 5.318, 13.564], [-3.765, 2.139, 13.606], [-6.037, 4.352, 13.622], [-0.797, 2.931, 13.681], [2.469, 3.818, 13.695], [-2.513, 3.514, 15.023], [-1.715, 6.536, 15.049], [0.582, 4.206, 15.07], [-0.123, 1.172, 15.122], [-4.81, 5.76, 15.122], [-1.194, 4.765, 16.627], [-1.972, 1.686, 16.629], [-4.268, 3.993, 16.639], [-3.498, 7.06, 16.654], [1.129, 2.463, 16.681], [-4.791, 5.768, 18.157], [-1.709, 6.539, 18.14], [0.583, 4.244, 18.143], [-0.188, 1.165, 18.148], [-2.486, 3.469, 18.13], [-3.007, 5.246, 19.683], [-3.778, 2.176, 19.684], [2.37, 3.714, 19.68], [-6.092, 4.475, 19.681], [-0.711, 2.942, 19.681], [-4.794, 5.778, 21.205], [-1.718, 6.544, 21.204], [0.588, 4.238, 21.205], [-0.179, 1.163, 21.205], [-2.485, 3.467, 21.207], [-4.273, 3.996, 22.728], [-1.186, 4.767, 22.732], [1.114, 2.453, 22.725], [-3.501, 7.076, 22.73], [-1.958, 1.682, 22.727], [-4.802, 5.785, 24.267], [-1.72, 6.552, 24.262], [0.599, 4.231, 24.27], [-0.179, 1.158, 24.281], [-2.482, 3.464, 24.254]]}}, {"contact_face": "(0001)", "contact_strains_percent": [-0.2, -4.0], "area_angstrom2": 74.0, "formula": "P45Si78V55", "electron_barrier_eV": 0.44, "hole_barrier_eV": 0.68, "interface_energy_J_per_m2": 2.03, "depth_of_the_deepest_atom_whose_bonding_differs_from_the_bulks_angstrom": 5.5, "k_mesh": [6, 2, 1], "largest_force_eV_per_angstrom": 0.113, "relaxation_settled": true, "thickest_mixed_layer_angstrom": 0.2, "contact_atoms": 100, "contact_atoms_over_3.6_angstrom_from_the_semiconductors": 74, "structure_from_the_learned_potential": {"lattice_angstrom": [[3.846, 3.846, 0.0], [-11.539, 7.693, 0.0], [0.242, -0.621, 38.023]], "species": ["V", "V", "V", "V", "V", "V", "V", "V", "V", "P", "P", "P", "P", "P", "P", "P", "P", "P", "V", "V", "V", "V", "V", "V", "V", "V", "V", "Si", "Si", "Si", "Si", "Si", "Si", "V", "Si", "Si", "Si", "Si", "Si", "Si", "Si", "Si", "Si", "Si", "Si", "Si", "Si", "Si", "Si", "Si", "Si", "Si", "Si", "Si", "Si", "Si", "Si", "Si", "Si", "Si", "Si", "Si", "Si", "Si", "Si", "Si", "Si", "Si", "Si", "Si", "Si", "Si", "Si", "Si", "Si", "Si", "Si", "Si", "Si", "Si", "Si", "Si", "Si", "Si", "Si", "Si", "Si", "Si", "Si", "Si", "Si", "Si", "Si", "Si", "Si", "Si", "Si", "Si", "Si", "Si", "Si", "Si", "Si", "Si", "Si", "Si", "V", "V", "V", "V", "V", "V", "V", "V", "V", "P", "P", "P", "P", "P", "P", "P", "P", "P", "V", "V", "V", "V", "V", "V", "V", "V", "V", "P", "P", "P", "P", "P", "P", "P", "P", "P", "V", "V", "V", "V", "V", "V", "V", "V", "V", "P", "P", "P", "P", "P", "P", "P", "P", "P", "V", "V", "V", "V", "V", "V", "V", "V", "V", "P", "P", "P", "P", "P", "P", "P", "P", "P"], "cartesian_positions_angstrom": [[-1.529, 1.492, -15.118], [-7.094, 10.927, -15.101], [1.449, 2.359, -15.112], [-3.657, 3.67, -15.092], [-7.905, 7.913, -15.082], [-0.646, 4.483, -15.103], [-4.902, 8.757, -15.054], [-2.81, 6.668, -15.063], [-5.795, 5.78, -15.04], [-1.056, 6.241, -13.554], [-9.189, 6.66, -13.526], [-8.38, 9.649, -13.543], [-1.94, 3.178, -13.527], [-4.058, 5.425, -13.456], [-6.168, 7.505, -13.431], [1.105, 4.047, -13.482], [0.151, 1.13, -13.477], [-3.225, 8.336, -13.343], [-0.688, 4.479, -12.099], [-7.929, 7.939, -12.036], [-7.083, 10.894, -12.102], [-3.636, 3.679, -12.014], [-5.046, 8.89, -11.915], [-2.631, 6.544, -11.904], [-5.808, 5.784, -11.861], [1.5, 2.265, -11.894], [-1.602, 1.511, -11.827], [0.198, 0.742, -10.226], [-7.677, 6.373, -10.199], [-3.981, 5.409, -10.196], [-0.202, 6.036, -10.201], [-7.573, 9.494, -10.16], [0.541, 3.691, -10.162], [-1.977, 3.922, -10.007], [-1.751, 1.637, -9.129], [-9.596, 9.561, -8.943], [-5.654, 9.555, -8.836], [-5.83, 5.834, -8.858], [-2.118, 5.987, -8.793], [-1.928, 3.846, -7.549], [1.901, 3.783, -7.512], [-9.596, 7.657, -7.507], [-5.703, 7.697, -7.449], [-5.831, 3.969, -7.426], [3.852, 3.836, -6.141], [-3.852, 7.696, -6.057], [-7.672, 7.699, -6.135], [-0.025, 3.852, -6.148], [-3.836, 3.841, -6.149], [0.0, 1.923, -4.76], [-7.693, 5.77, -4.76], [-7.693, 9.616, -4.76], [0.0, 5.77, -4.76], [-3.846, 5.77, -4.76], [-5.77, 9.616, -3.4], [-1.923, 5.77, -3.4], [-5.77, 5.77, -3.4], [1.923, 1.923, -3.4], [-1.923, 1.923, -3.4], [-9.616, 7.693, -2.04], [-1.923, 7.693, -2.04], [-5.77, 7.693, -2.04], [1.923, 3.846, -2.04], [-1.923, 3.846, -2.04], [-3.846, 7.693, -0.68], [0.0, 3.846, -0.68], [-3.846, 3.846, -0.68], [-7.693, 7.693, -0.68], [3.846, 3.846, -0.68], [-7.693, 5.77, 0.68], [0.0, 5.77, 0.68], [-3.846, 5.77, 0.68], [-7.693, 9.616, 0.68], [0.0, 1.923, 0.68], [-1.923, 5.77, 2.04], [1.923, 1.923, 2.04], [-1.923, 1.923, 2.04], [-5.77, 5.77, 2.04], [-5.77, 9.616, 2.04], [-1.923, 7.693, 3.4], [1.923, 3.846, 3.4], [-1.923, 3.846, 3.4], [-5.77, 7.693, 3.4], [-9.616, 7.693, 3.4], [0.0, 3.846, 4.76], [-7.693, 7.693, 4.76], [3.846, 3.846, 4.76], [-3.846, 3.846, 4.76], [-3.846, 7.693, 4.76], [-2.074, 2.169, 7.061], [-0.21, 5.778, 5.97], [-6.9, 9.504, 6.133], [0.01, 1.915, 6.056], [-4.002, 5.846, 6.199], [-8.264, 5.764, 6.054], [-9.694, 9.49, 7.546], [-2.034, 5.932, 7.419], [-6.59, 8.734, 8.483], [-5.144, 6.45, 8.284], [-7.522, 5.747, 8.366], [-9.39, 7.466, 8.618], [1.021, 4.819, 8.869], [-2.1, 3.923, 8.623], [-0.147, 2.189, 8.83], [-8.366, 11.014, 8.716], [-4.854, 3.739, 8.678], [-2.481, 6.005, 10.254], [-9.789, 9.439, 10.387], [-4.759, 8.158, 10.2], [-1.206, 0.873, 10.601], [-0.425, 3.854, 10.512], [-7.7, 7.348, 10.349], [-5.693, 5.202, 10.317], [-3.405, 2.979, 10.466], [-6.828, 10.281, 10.436], [-3.03, 7.712, 11.8], [-0.888, 5.617, 11.934], [-11.008, 8.155, 12.002], [-3.859, 4.805, 11.828], [1.314, 3.428, 12.011], [-8.092, 9.014, 11.943], [-8.917, 6.003, 11.882], [-1.702, 2.615, 12.027], [-5.971, 6.921, 11.866], [-5.582, 5.173, 13.455], [-3.463, 3.072, 13.511], [-0.431, 3.899, 13.556], [-1.251, 0.873, 13.571], [-6.786, 10.254, 13.538], [-2.611, 6.05, 13.488], [-4.692, 8.14, 13.478], [-7.669, 7.276, 13.509], [-9.781, 9.413, 13.576], [-8.52, 10.693, 15.108], [-9.381, 7.683, 15.103], [0.841, 5.178, 15.081], [0.005, 2.164, 15.102], [-5.174, 3.46, 15.06], [-2.176, 4.322, 15.069], [-7.273, 5.557, 15.067], [-4.31, 6.424, 15.062], [-6.399, 8.537, 15.084], [-1.28, 0.893, 16.658], [-9.808, 9.422, 16.668], [-3.442, 3.052, 16.648], [-0.442, 3.902, 16.649], [-5.56, 5.167, 16.658], [-2.581, 6.036, 16.653], [-7.663, 7.274, 16.668], [-4.685, 8.142, 16.663], [-6.805, 10.263, 16.67], [-11.092, 8.153, 18.225], [-8.087, 9.003, 18.236], [-1.708, 2.623, 18.217], [1.289, 3.465, 18.216], [-3.833, 4.761, 18.232], [-0.849, 5.619, 18.224], [-5.952, 6.882, 18.244], [-2.97, 7.744, 18.24], [-8.938, 6.017, 18.244], [-1.288, 0.89, 19.782], [-9.824, 9.426, 19.784], [-3.425, 3.042, 19.803], [-0.435, 3.89, 19.79], [-5.548, 5.163, 19.811], [-2.564, 6.027, 19.809], [-7.669, 7.286, 19.816], [-4.683, 8.145, 19.817], [-6.821, 10.277, 19.803], [-8.563, 10.696, 21.351], [-9.4, 7.705, 21.375], [0.837, 5.157, 21.365], [-0.018, 2.152, 21.347], [-5.145, 3.452, 21.394], [-2.144, 4.31, 21.386], [-7.259, 5.563, 21.401], [-4.287, 6.423, 21.399], [-6.397, 8.564, 21.399]]}, "structure_relaxed_in_r2scan": {"lattice_angstrom": [[3.846, 3.846, 0.0], [-11.539, 7.693, 0.0], [0.249, -0.621, 38.079]], "species": ["V", "V", "V", "V", "V", "V", "V", "V", "V", "P", "P", "P", "P", "P", "P", "P", "P", "P", "V", "V", "V", "V", "V", "V", "V", "V", "V", "Si", "Si", "Si", "Si", "Si", "Si", "V", "Si", "Si", "Si", "Si", "Si", "Si", "Si", "Si", "Si", "Si", "Si", "Si", "Si", "Si", "Si", "Si", "Si", "Si", "Si", "Si", "Si", "Si", "Si", "Si", "Si", "Si", "Si", "Si", "Si", "Si", "Si", "Si", "Si", "Si", "Si", "Si", "Si", "Si", "Si", "Si", "Si", "Si", "Si", "Si", "Si", "Si", "Si", "Si", "Si", "Si", "Si", "Si", "Si", "Si", "Si", "Si", "Si", "Si", "Si", "Si", "Si", "Si", "Si", "Si", "Si", "Si", "Si", "Si", "Si", "Si", "Si", "Si", "V", "V", "V", "V", "V", "V", "V", "V", "V", "P", "P", "P", "P", "P", "P", "P", "P", "P", "V", "V", "V", "V", "V", "V", "V", "V", "V", "P", "P", "P", "P", "P", "P", "P", "P", "P", "V", "V", "V", "V", "V", "V", "V", "V", "V", "P", "P", "P", "P", "P", "P", "P", "P", "P", "V", "V", "V", "V", "V", "V", "V", "V", "V", "P", "P", "P", "P", "P", "P", "P", "P", "P"], "cartesian_positions_angstrom": [[-1.534, 1.491, -15.118], [-7.094, 10.92, -15.113], [1.447, 2.359, -15.121], [-3.649, 3.679, -15.114], [-7.908, 7.913, -15.099], [-0.657, 4.486, -15.118], [-4.905, 8.762, -15.075], [-2.787, 6.675, -15.086], [-5.779, 5.791, -15.061], [-1.051, 6.24, -13.559], [-9.192, 6.654, -13.508], [-8.395, 9.639, -13.536], [-1.942, 3.186, -13.537], [-4.041, 5.443, -13.471], [-6.166, 7.512, -13.439], [1.092, 4.049, -13.501], [0.152, 1.128, -13.482], [-3.203, 8.339, -13.367], [-0.68, 4.468, -12.099], [-7.919, 7.942, -12.047], [-7.1, 10.892, -12.104], [-3.631, 3.695, -12.039], [-4.986, 8.871, -11.931], [-2.612, 6.576, -11.878], [-5.806, 5.792, -11.901], [1.459, 2.28, -11.895], [-1.638, 1.515, -11.814], [0.165, 0.694, -10.211], [-7.658, 6.396, -10.196], [-4.0, 5.42, -10.21], [-0.227, 6.085, -10.238], [-7.616, 9.465, -10.136], [0.511, 3.722, -10.122], [-1.97, 3.92, -9.99], [-1.773, 1.629, -9.127], [-9.644, 9.565, -8.913], [-5.661, 9.553, -8.849], [-5.833, 5.819, -8.843], [-2.134, 6.05, -8.871], [-1.926, 3.842, -7.576], [1.899, 3.799, -7.484], [-9.596, 7.65, -7.499], [-5.702, 7.692, -7.451], [-5.835, 3.957, -7.402], [3.854, 3.833, -6.134], [-3.861, 7.694, -6.05], [-7.67, 7.695, -6.135], [-0.036, 3.855, -6.145], [-3.826, 3.845, -6.157], [0.0, 1.923, -4.76], [-7.693, 5.77, -4.76], [-7.693, 9.616, -4.76], [0.0, 5.77, -4.76], [-3.846, 5.77, -4.76], [-5.77, 9.616, -3.4], [-1.923, 5.77, -3.4], [-5.77, 5.77, -3.4], [1.923, 1.923, -3.4], [-1.923, 1.923, -3.4], [-9.616, 7.693, -2.04], [-1.923, 7.693, -2.04], [-5.77, 7.693, -2.04], [1.923, 3.846, -2.04], [-1.923, 3.846, -2.04], [-3.846, 7.693, -0.68], [0.0, 3.846, -0.68], [-3.846, 3.846, -0.68], [-7.693, 7.693, -0.68], [3.846, 3.846, -0.68], [-7.693, 5.77, 0.68], [0.0, 5.77, 0.68], [-3.846, 5.77, 0.68], [-7.693, 9.616, 0.68], [0.0, 1.923, 0.68], [-1.923, 5.77, 2.04], [1.923, 1.923, 2.04], [-1.923, 1.923, 2.04], [-5.77, 5.77, 2.04], [-5.77, 9.616, 2.04], [-1.923, 7.693, 3.4], [1.923, 3.846, 3.4], [-1.923, 3.846, 3.4], [-5.77, 7.693, 3.4], [-9.616, 7.693, 3.4], [0.0, 3.846, 4.76], [-7.693, 7.693, 4.76], [3.846, 3.846, 4.76], [-3.846, 3.846, 4.76], [-3.846, 7.693, 4.76], [-2.075, 2.147, 7.0], [-0.241, 5.776, 5.966], [-6.943, 9.501, 6.135], [0.049, 1.915, 6.071], [-4.005, 5.832, 6.18], [-8.288, 5.774, 6.049], [-9.559, 9.575, 7.477], [-2.052, 5.908, 7.428], [-6.614, 8.648, 8.508], [-5.176, 6.427, 8.234], [-7.528, 5.753, 8.363], [-9.412, 7.56, 8.614], [1.03, 4.904, 8.887], [-2.118, 3.845, 8.613], [-0.108, 2.177, 8.777], [-8.241, 11.15, 8.676], [-4.847, 3.736, 8.647], [-2.455, 5.965, 10.266], [-9.717, 9.511, 10.35], [-4.758, 8.155, 10.181], [-1.166, 0.908, 10.603], [-0.406, 3.836, 10.482], [-7.719, 7.354, 10.36], [-5.682, 5.196, 10.318], [-3.415, 2.983, 10.478], [-6.784, 10.317, 10.433], [-3.03, 7.701, 11.8], [-0.867, 5.592, 11.933], [-10.969, 8.187, 12.002], [-3.85, 4.798, 11.852], [1.338, 3.444, 12.005], [-8.063, 9.038, 11.94], [-8.908, 6.007, 11.89], [-1.691, 2.627, 12.027], [-5.963, 6.914, 11.86], [-5.579, 5.169, 13.462], [-3.45, 3.064, 13.532], [-0.414, 3.887, 13.568], [-1.234, 0.882, 13.584], [-6.764, 10.275, 13.546], [-2.593, 6.04, 13.498], [-4.693, 8.139, 13.482], [-7.657, 7.283, 13.516], [-9.757, 9.436, 13.58], [-8.499, 10.703, 15.123], [-9.363, 7.698, 15.115], [0.857, 5.176, 15.1], [0.026, 2.166, 15.12], [-5.166, 3.46, 15.074], [-2.16, 4.318, 15.088], [-7.267, 5.565, 15.08], [-4.301, 6.427, 15.071], [-6.391, 8.548, 15.098], [-1.26, 0.898, 16.686], [-9.788, 9.43, 16.692], [-3.432, 3.048, 16.671], [-0.423, 3.898, 16.676], [-5.554, 5.168, 16.672], [-2.571, 6.034, 16.668], [-7.653, 7.282, 16.686], [-4.678, 8.145, 16.673], [-6.789, 10.272, 16.691], [-11.076, 8.156, 18.252], [-8.072, 9.006, 18.261], [-1.697, 2.624, 18.241], [1.304, 3.466, 18.244], [-3.827, 4.764, 18.252], [-0.844, 5.619, 18.245], [-5.942, 6.884, 18.264], [-2.965, 7.746, 18.257], [-8.926, 6.018, 18.267], [-1.276, 0.89, 19.814], [-9.813, 9.428, 19.821], [-3.416, 3.042, 19.827], [-0.422, 3.888, 19.818], [-5.54, 5.167, 19.835], [-2.553, 6.031, 19.834], [-7.661, 7.287, 19.844], [-4.675, 8.151, 19.842], [-6.812, 10.278, 19.833], [-8.554, 10.699, 21.389], [-9.396, 7.706, 21.411], [0.848, 5.159, 21.395], [-0.011, 2.152, 21.381], [-5.127, 3.461, 21.416], [-2.133, 4.314, 21.41], [-7.248, 5.565, 21.433], [-4.27, 6.43, 21.427], [-6.39, 8.563, 21.432]]}}], "notes_on_the_results": {"notes": ["the search could add or remove atoms at the chemical potentials given, as if from a reservoir, and the interface energy includes what that gained; had the two crystals been their only source, with pure elements left over, the same cells would give 2.44 J/m², or less if those elements reacted in turn"]}, "run_times": ["structure search with the learned potential PET-MAD, 3 runs (114 to 178 atoms): 630 to 1,015 s each on 16 vCPUs (AMD EPYC).", "r²SCAN relaxation in our DFT code, 3 runs (114 to 178 atoms): 108 to 586 s each on 16 vCPUs (AMD EPYC, Intel Xeon).", "r²SCAN single point in our DFT code (156 atoms): 563 s on 16 vCPUs (AMD EPYC).", "r²SCAN single point in our DFT code, 2 runs (114 to 178 atoms): 257 to 324 s each on 16 vCPUs (Intel Xeon)."]}